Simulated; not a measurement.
{"formula": "La2Hf2O5S2", "space_group": "I4/mmm", "property": "lattice thermal conductivity", "of": {"temperature_K": 300}, "method": {"name": "the phonons' Boltzmann equation with three-phonon, four-phonon and isotope scattering, and wave-like tunnelling between branches, on forces from r²SCAN", "program": "The DFT code, phono3py 4.13 and FourPhonon 1.3, with our own scripts for the force constants", "known_error": "In our test of r²SCAN near 300 K on 44 crystals that are bonded in three dimensions, it lay typically 13% above single crystals' measured values and 50% above polycrystals', and one in ten was off by a factor of 2."}, "notes": ["The crystal is taken as perfectly ordered, and any mixing of its elements on one kind of site, as in a solid solution, would usually lower the conductivity, and greatly if their masses differ widely.", "The conductivity is a mean over directions, for the perfect lattice as it is at 0 K, whether or not that survives to this temperature.", "The force constants were fitted to the forces in 80 randomly displaced supercells, with Born charges found by perturbation theory with r²SCAN.", "The strongest bonds set the cubic forces' share, which says little of a loosely held atom.", "The carriers' medians are weighted by the heat that each mode carries, and that of the free path needn't be the product of the other two. These medians follow whichever modes still carry the heat, so more scattering can raise them.", "The carriers' speed along a direction is only its part that way, and the figures that name no direction are of the mean.", "Branches are counted from the lowest at each wavevector.", "The phonons' mesh has 726 wavevectors, and a listed mode's share of the heat is that of all its equivalent wavevectors together. The modes nearest Γ also stand for the longer waves that the mesh misses, so their shares, and those of the lowest frequencies, depend on the mesh.", "Tunnelling between branches is in the conductivity, and is left out of the shares of the heat and of the medians.", "Wavevectors q are in the reciprocal axes of the conventional cell.", "The values leave out spin–orbit coupling.", "The remaining notes are on the crystal's structure and ground state.", "The gap in r²SCAN is typically 20 to 30% too narrow, by our tests."], "caution": "Some of these results are doubtful; see the notes after them.", "values": {"conductivity_W_per_m_K": 9.7, "conductivity_by_axis_W_per_m_K": {"a": 12, "b": 12, "c": 4.9}, "isotopically_pure_conductivity_W_per_m_K": 9.7, "conductivity_in_100_nm_grains_W_per_m_K": 5.8, "conductivity_by_axis_within_one_100_nm_grain_W_per_m_K": {"a": 7.5, "b": 7.5, "c": 2.3}, "frequency_below_which_heat_is_carried_in_100_nm_grains_cm-1": {"50%": 83, "90%": 297}, "percent_of_heat_by_the_lowest_three_branches_in_100_nm_grains": 44, "lattice_thermal_diffusivity_mm2_per_s": 4.9, "isochoric_heat_capacity_MJ_per_m3_K": 1.96, "heat_carriers": {"median_free_path_nm": 65, "median_speed_km_per_s": 2.6, "median_lifetime_ps": 21, "percent_of_heat_capacity_that_carries_half_the_heat": 1.4}, "heat_carriers_along_the_best_direction": {"median_speed_km_per_s": 2.2, "median_lifetime_ps": 19, "percent_of_heat_capacity_that_carries_half_the_heat": 1.0}, "heat_carriers_along_the_worst_direction": {"median_speed_km_per_s": 2.0, "median_lifetime_ps": 50, "percent_of_heat_capacity_that_carries_half_the_heat": 0.14}, "frequency_below_which_heat_is_carried_cm-1": {"50%": 61, "90%": 197}, "percent_of_heat_by_frequency_cm-1": {"0 to 50": 39, "50 to 100": 37, "100 to 150": 11, "150 to 200": 4, "200 to 250": 2, "250 to 300": 2, "300 to 350": 2, "over 350": 4}, "percent_of_heat_by_branch": {"1": 21, "2": 22, "3": 18, "4": 9, "5": 9, "6": 2, "7 to 33": 19}, "modes_that_carry_the_most_heat": [{"branch": 3, "at": "q = (1/11, 0, 1/3)", "equivalent_wavevectors": 8, "frequency_cm-1": 49, "speed_km_per_s": 5.4, "lifetime_ps": 34, "percent_of_heat": 4.2}, {"branch": 3, "at": "q = (1/11, 0, 0)", "equivalent_wavevectors": 4, "frequency_cm-1": 44, "speed_km_per_s": 5.6, "lifetime_ps": 45, "percent_of_heat": 3.9}, {"branch": 1, "at": "q = (1/11, 0, 0)", "equivalent_wavevectors": 4, "frequency_cm-1": 20, "speed_km_per_s": 2.8, "lifetime_ps": 150, "percent_of_heat": 3.1}, {"branch": 1, "at": "q = (0, 0, 1/3)", "equivalent_wavevectors": 2, "frequency_cm-1": 11, "speed_km_per_s": 2.3, "lifetime_ps": 730, "percent_of_heat": 2.7}, {"branch": 2, "at": "q = (0, 0, 1/3)", "equivalent_wavevectors": 2, "frequency_cm-1": 11, "speed_km_per_s": 2.3, "lifetime_ps": 730, "percent_of_heat": 2.7}, {"branch": 2, "at": "q = (1/11, 0, 1/3)", "equivalent_wavevectors": 8, "frequency_cm-1": 29, "speed_km_per_s": 3.3, "lifetime_ps": 50, "percent_of_heat": 2.4}, {"branch": 2, "at": "q = (1/11, 1/11, 1/3)", "equivalent_wavevectors": 8, "frequency_cm-1": 39, "speed_km_per_s": 3.2, "lifetime_ps": 60, "percent_of_heat": 2.3}, {"branch": 1, "at": "q = (1/11, 0, 1/3)", "equivalent_wavevectors": 8, "frequency_cm-1": 24, "speed_km_per_s": 2.7, "lifetime_ps": 55, "percent_of_heat": 1.8}], "heat_capacity_weighted_anharmonic_linewidth_percent_of_frequency": 1.6, "cubic_forces_at_classical_thermal_displacements_percent_of_harmonic": 15, "four_phonon_percent_of_heat_carrying_phonons_scattering": 5, "tunnelling_percent_of_conductivity": 3}, "structure": {"cell": {"a": 4.028, "c": 24.096}, "sites": [["La", "4e", 0, 0, 0.33], ["Hf", "4e", 0, 0, 0.0803], ["O", "2a", 0, 0, 0], ["O", "8g", 0, 0.5, 0.1019], ["S", "4e", 0, 0, 0.204]], "relaxed_in": "r²SCAN", "starting_structure": "a calculated one, made by putting other elements into a structure from the Materials Project or the Crystallography Open Database and relaxing it with the learned potential PET-OMat"}, "ground_state": {"method": "r²SCAN", "program": "dft", "energy_above_hull_meV_per_atom": 0, "magnetic_order": "none"}, "notes_on_the_results": {"notes": ["The conductivity would be 5% higher without four-phonon scattering, and unchanged in the relaxation-time approximation.", "Our own correction for the longest sound waves, which phono3py's mesh samples poorly, gives 10% of the conductivity.", "The grains' walls are taken to scatter every phonon. The conductivity in grains includes 0.25 W/(m K) of tunnelling, which was calculated again with the walls' scattering added to the modes' widths. The values by axis within one grain include tunnelling.", "By the fitted force constants, the lowest optical mode at Γ is 48 cm⁻¹, moving the atoms mostly perpendicular to c, with 51% of its kinetic energy on Hf and 36% on La; and the lowest mode of the waves that double the cell, at the zone-boundary point q = (0, 0, 1), is 27 cm⁻¹, moving the atoms mostly perpendicular to c, with 42% of its kinetic energy on Hf and 40% on La. Under 40 cm⁻¹ the fit can be off by tens of cm⁻¹, and can hide a weak instability. A mode can be low because its atoms are heavy, so these shares needn't show which atom is held most loosely.", "A separate calculation of its harmonic spectrum, by frozen waves, found no imaginary mode at its own wavevectors."]}, "run_times": {"this_property": ["Drawing of randomly displaced supercells: 1 s on 4 vCPUs (Intel Xeon).", "r²SCAN single point, 82 runs: from 15 s (33 atoms, 3 k-points) to 47 s (55 atoms, 4 k-points) on 4 vCPUs, summing to 40 min.", "r²SCAN single point, 2 runs (55 atoms, 2×2×2 k-mesh): 16 to 17 s each on 16 vCPUs (AMD EPYC).", "r²SCAN DFPT permittivity and Born charges with their ground state (11 atoms, 100 k-points, further k-points of its own for the field's response): 13 s on 16 vCPUs (AMD EPYC).", "phono3py and FourPhonon, phonon Boltzmann transport with three-phonon scattering and randomly sampled four-phonon processes, after a fit of force constants to given forces (11 atoms, 726 three-phonon q-points): 2.9 min on 16 vCPUs (Intel Xeon).", "Together these used 3.6 vCPU-hours."]}}